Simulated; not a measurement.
{"material": "Pm-3m FeNi₃(110) on Pm-3n Cr₃Si(110)", "family": "joints between two conductors", "design": {"substrate": "Cr3Si", "film": "FeNi3", "fit": 1}, "method": "Our DFT code. r²SCAN+rVV10 with PAW at 480 eV and a dipole correction, on two stoichiometric slabs that meet at one interface, in vacuum. Each slab is about 12 Å thick. The learned potential PET-MAD, with D3, thins the strained film, relaxes each slab's far face, and searches the placings of a few stored endings. It moves a magnetic metal, and some other magnets, only as a whole, and those thin as a usual metal does. For up to three pairs of endings, DFT then relaxes up to 6 Å on each side of the interface, with the rest of the film rigid, and the same atoms of each slab alone. The values are those of the pair with the highest work of separation less the cost of its two cuts, which is the potential's less what the bare slabs gain in DFT. The crystals were relaxed once beforehand in VASP's r²SCAN+rVV10, and PET-MAD ranked their faces.", "check_against_measurements": {"summary": "The works were compared with published values for 30 pairs. The 6 pairs of solid elements, whose values rest on estimated surface energies, were 0.27 J/m² off (root mean square), but the 24 of a metal on a carbide, nitride or boride, mostly measured as liquid drops and then raised by 28% (the median by which the solid metals' calculated surface energies exceed their liquids' measured surface tensions), were 1.3 J/m² too high on average, and their differences hardly beat predicting none (1.15 against 1.26 J/m²). The work functions of 41 faces, nearly all of elements, were 0.31 eV off, and 0.11 eV too low on average. Works between other compounds, and the distance, are unchecked. About a fifth of the library was added after this comparison: most of its magnets, ordered alloys and semimetals, every crystal of over 24 atoms, and those with Pr, Nd or a noble gas.", "properties": {"work of separation": {"bar": "missed, with an error in a change of 1.18 J/m², against a bar of 0.45 and 1.44 for predicting no change", "least_change_taken_as_resolved": "1.45 J/m²"}, "contact potential": {"bar": "missed, with an error in a change of 0.41 eV, against a bar of 0.30 and 0.82 for predicting no change", "least_change_taken_as_resolved": "0.45 eV"}}}, "no_result": "The electrons did not reach self-consistency.", "run_times": ["structure search with the learned potential PET-MAD and D3 (124 atoms): 186 s on 16 vCPUs (Intel Xeon).", "r²SCAN+rVV10 relaxation of a slab in our DFT code, with no result: 15,632 s on 16 vCPUs (AMD EPYC).", "r²SCAN+rVV10 relaxation of a slab in our DFT code, 9 runs (60 to 124 atoms): 111 to 4,307 s each on 16 vCPUs (AMD EPYC).", "r²SCAN+rVV10 single point of a slab in our DFT code, 4 runs (60 to 64 atoms): 72 to 311 s each on 16 vCPUs (AMD EPYC).", "r²SCAN+rVV10 single point of a slab in our DFT code, 2 runs (124 atoms): 1,337 to 2,050 s each on 60 vCPUs (Intel Xeon)."]}